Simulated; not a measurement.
{"stack_from_the_bottom_up": "RuAl(110) | 4 atomic planes of Ti(0001) | RuAl(110)", "subject": "The electrical resistance and the adhesion of a thin crystalline layer between two conductors, as at the floor of a via in a chip's wiring.", "series": ["Conductors on both sides of 4 atomic planes of Ti(0001) (what changes is the conductor, and with it the match of the lattices)", "RuAl(110) | 4 atomic planes of Ti(0001) | another conductor (what changes is that conductor, and with it the match of the lattices)", "Liners between two crystals of RuAl(110) (what changes is the liner, which is one sheet, a film of about 1 nm, or a few such films)"], "method": {"structure": "Plane-wave PAW r²SCAN in our DFT code, at 0 K, with a smooth cutoff centred on 450 eV and no spin–orbit coupling. The slab has 160 atoms and 75 Å², with vacuum beyond it and a dipole correction. Its crystals share one plane lattice, at which each bulk was relaxed along the normal. Each lead's outer planes keep that bulk's spacing, and the upper ones move as one block. The rest was relaxed with 10 k-points in the plane and 0.2 eV of Gaussian smearing, without spin.", "search": "The learned potentials PET-MAD-XS and PET-MAD proposed forms, in 360 relaxations and short anneals. Those varied each crystal's translation and twin, and the number of each lead's atoms at its face (by whole formula units), which come from or go to its bulk. 2 of 2 independent searches ended within 0.01 J/m² of PET-MAD's lowest. r²SCAN relaxed 3 forms, and the lowest that kept both leads' crystals whole is given. The faces, their terminations and orientation, and the repeat were chosen, and not searched. The interfaces were kept sharp, so mixing and reaction weren't tried.", "resistance": "Landauer transmission at zero bias between two semi-infinite perfect crystals, from plane-wave PAW DFT in our DFT code, in r²SCAN, PBEsol and LAK (the meta-GGA of Lebeda, Aschebrock and Kümmel), all on one structure. The junction's potential comes from a slab of 280 atoms, with about 15 Å or more of each crystal, k-points that span 38 Å or more, a Gaussian smearing of 0.1 eV and no search for lower electronic states. Each crystal's potential comes from a bulk run of its own. The plane waves fade out smoothly around 450 eV in r²SCAN, 360 eV in PBEsol and 570 eV in LAK. The conductance per area, G, is averaged over the electrons' energies at 300 K, with the atoms at rest, and is summed over 74 inequivalent k-points in r²SCAN, on a fixed mesh of 18×8. With G₁ and G₂ the perfect crystals' ballistic conductances, the specific resistance is 1/G − (1/G₁ + 1/G₂)/2, a formula that takes the arriving electrons' directions to be randomised. 1 fΩ m² is 10⁻¹⁵ Ω m².", "adhesion": "The work of adhesion parts two materials. A bare lead is left with a perfect, pure face, for which any atoms come from or go to its bulk, and a film stays on its other side. The stack has the same layers from both ends, so only its upper side was parted. Each half keeps the stack's plane lattice, and was shaken and relaxed by r²SCAN, with no search for reconstructions. The energies are single points with 22 k-points and 0.15 eV of smearing, extrapolated to none, each with a search for lower electronic states, which tries other magnetic orders in r²SCAN only. PBEsol and RPBE use r²SCAN's structures, scaled evenly to their own mean volume of the two leads."}, "checks_and_errors": {"resistance": "This method missed its lab check. On sharp joins of 27 pairs of elemental metals, the main method differed from the resistances measured in cold, mostly sputtered multilayers by a factor of 1.8 on average, with 16 too high, and several off by over threefold. A magnet counted by a quarter of the sum of its two spins' resistances. Without the 4 pairs that mix most in those samples the mean factor was 1.6. Where two pairs' measurements differ by over 75%, it ordered them rightly 83% of the time. Through a layer of h-BN it was many orders of magnitude under the one measurement, whose transferred sheet may not have been in clean contact. We found no usable measurement for a conducting liner, a residue or a compound's join. As a second code, SIESTA with TBtrans repeated 88 of our smaller junctions in PBEsol, on the same structures and by the same formula. Of those, 53 had a liner or residue, and 81 were drawn at random. It gave no result on 2 more. It hadn't finished 2 more. Our DFT code's whole resistance differed from SIESTA's by a median 1.9%, and by at most 17%.", "adhesion": "Works of adhesion missed our lab check, on 12 similar pairs, nearly all with Cu. Clean cells at 0 K differed from the measurements, most of which were made hot, by 99% of their size on average (10 too high).", "our_tests_of_these_stacks": "In 12 stacks, longer leads with refined k-points moved the resistance by under 4%, but by 9% through graphene. In eight, denser k-points moved the work by under 1%. Relaxing 4 Å more of each lead moved the work by up to 3%, and the resistance by up to 4% in six joins and by 5, 9 and 21% through three crystalline films. In 11 such stacks drawn at random, a search of twice the effort from another seed found a form over 0.01 J/m² lower once, by 0.08 J/m². The match matters more: Mo(001) | TiN(001) | Mo(001) had about three times the resistance and twice the adhesion with Mo[100] along TiN[110], atom for atom, as with their cube axes aligned, at 8:9 cells. ", "limits": "The film has no vacancies or grain boundaries, and its atoms are at rest, so it lacks a real film's own resistivity, and its resistance needn't rise with its thickness. A real liner is often amorphous, off its formula or oxidised. A small repeat has no widely spaced misfit dislocations, and fixes the crystals' orientation and strain."}, "layers_in_r²SCAN": {"lower RuAl": {"crystal": "CsCl type", "surface_cells": 6, "principal_strains_in_the_plane_percent": [0.1, -0.5], "strain_along_the_normal_percent": 0.1}, "Ti": {"crystal": "hcp", "surface_cells": 10, "principal_strains_in_the_plane_percent": [1.1, -0.3], "height_from_its_lowest_atom_to_its_highest_A": 7.03, "mean_and_largest_distance_of_an_atom_from_its_crystal's_site_A": [0.09, 0.21], "least_angle_between_its_closest_rows_and_those_of_the_crystal_below_deg": 19}, "upper RuAl": {"crystal": "CsCl type", "surface_cells": 6, "principal_strains_in_the_plane_percent": [0.1, -0.5], "strain_along_the_normal_percent": 0.1, "least_angle_between_its_closest_rows_and_those_of_the_crystal_below_deg": 19}, "atoms_added_to_the_lower_and_the_upper_lead's_perfect_face": [0, 0]}, "resistance": {"by_method": {"r²SCAN": {"specific_resistance_fOhm_m2": 3.71, "conductance_per_fOhm_m2": 0.2252, "perfect_crystal's_ballistic_conductance_per_fOhm_m2": 1.37, "percent_of_channels_reflected": 83.5, "change_in_the_resistance_on_every_other_k_point_percent": -0.1}, "PBEsol": {"specific_resistance_fOhm_m2": 3.25, "conductance_per_fOhm_m2": 0.2511, "perfect_crystal's_ballistic_conductance_per_fOhm_m2": 1.37, "percent_of_channels_reflected": 81.6, "change_in_the_resistance_on_every_other_k_point_percent": 0.4}, "LAK": {"specific_resistance_fOhm_m2": 4.25, "conductance_per_fOhm_m2": 0.2009, "perfect_crystal's_ballistic_conductance_per_fOhm_m2": 1.37, "percent_of_channels_reflected": 85.3, "change_in_the_resistance_on_every_other_k_point_percent": 0.1}}, "range_across_methods_as_percent_of_their_mean": 26.7, "what_it_adds_to_a_via_of_10_by_10_nm_in_r²SCAN_ohm": 37.1}, "adhesion": {"Ti | upper RuAl": {"work_of_adhesion_J_m2": {"r²SCAN": 4.53, "PBEsol": 4.77, "RPBE": 3.94}, "work_functions_of_the_parted_faces_in_r²SCAN_eV": {"lower half": 4.0, "upper half": 4.79}}}, "with_copper_for_comparison": {"Cu(111) | 4 atomic planes of Ti(0001) | Cu(111)": {"specific_resistance_fOhm_m2": {"r²SCAN": 4.98, "PBEsol": 4.11, "LAK": 5.56}, "work_of_adhesion_J_m2": {"r²SCAN": 3.36, "PBEsol": 3.64, "RPBE": 2.73}}}, "bonds_and_charges_in_r²SCAN": {"lower RuAl | Ti": {"spacing_of_the_two_first_layers_A": 2.27, "their_ranges_of_heights_A": [0.52, 0.11], "pairs_of_the_two_materials": {"Al-Ti": {"shortest_A": 2.63, "within_3.19_A": {"per_nm2": 16.0, "mean_A": 2.85}}, "Ru-Ti": {"shortest_A": 2.32, "within_3.48_A": {"per_nm2": 27.9, "mean_A": 2.87}}}, "atoms_at_the_interface": {"lower RuAl": {"Al": {"atoms": 6, "mean_hirshfeld_moment_muB": 0.0}, "Ru": {"atoms": 6, "mean_hirshfeld_moment_muB": 0.0}}, "Ti": {"Ti": {"atoms": 10, "mean_hirshfeld_moment_muB": 0.0}}}}, "Ti | upper RuAl": {"spacing_of_the_two_first_layers_A": 2.28, "their_ranges_of_heights_A": [0.11, 0.52], "pairs_of_the_two_materials": {"Ti-Al": {"shortest_A": 2.63, "within_3.19_A": {"per_nm2": 16.0, "mean_A": 2.85}}, "Ti-Ru": {"shortest_A": 2.32, "within_3.48_A": {"per_nm2": 27.9, "mean_A": 2.87}}}, "atoms_at_the_interface": {"Ti": {"Ti": {"atoms": 10, "mean_hirshfeld_moment_muB": 0.0}}, "upper RuAl": {"Ru": {"atoms": 6, "mean_hirshfeld_moment_muB": 0.0}, "Al": {"atoms": 6, "mean_hirshfeld_moment_muB": 0.0}}}}, "the leads' deeper relaxed planes": {"lower RuAl": {"Al": {"atoms": 12, "mean_hirshfeld_moment_muB": 0.0}, "Ru": {"atoms": 12, "mean_hirshfeld_moment_muB": -0.01}}, "upper RuAl": {"Ru": {"atoms": 12, "mean_hirshfeld_moment_muB": -0.01}, "Al": {"atoms": 12, "mean_hirshfeld_moment_muB": 0.0}}}}, "notes": ["In RPBE the program warned that its search may have missed a lower electronic state of the lower half.", "r²SCAN found moments of up to 0.3 μB in the stack, 1.4 μB in the lower half and 0.4 μB in the upper half, counting the slab's far faces.", "PBEsol found moments of up to 0.5 μB in the lower half, counting the slab's far faces.", "RPBE found moments of up to 1.1 μB in the lower half, counting the slab's far faces."], "structure": {"about": "The relaxed slab. Its first 24 atoms and its next 24 are perfect crystal, which the lower and the upper lead continue.", "cell_A": [[5.1394, 0.0, 0.0], [0.0, 14.6354, 0.0], [0.0, 0.0, 42.0]], "atoms_A": [["Al", 0.857, 9.757, 8.612], ["Al", 4.283, 12.196, 8.612], ["Al", 2.57, 0.0, 8.612], ["Al", 0.857, 2.439, 8.612], ["Al", 4.283, 4.878, 8.612], ["Al", 2.57, 7.318, 8.612], ["Ru", 3.426, 9.757, 8.612], ["Ru", 1.713, 12.196, 8.612], ["Ru", 0.0, 0.0, 8.612], ["Ru", 3.426, 2.439, 8.612], ["Ru", 1.713, 4.878, 8.612], ["Ru", 0.0, 7.318, 8.612], ["Al", 4.283, 8.537, 6.5], ["Al", 2.57, 10.977, 6.5], ["Al", 0.857, 13.416, 6.5], ["Al", 4.283, 1.22, 6.5], ["Al", 2.57, 3.659, 6.5], ["Al", 0.857, 6.098, 6.5], ["Ru", 1.713, 8.537, 6.5], ["Ru", 0.0, 10.977, 6.5], ["Ru", 3.426, 13.416, 6.5], ["Ru", 1.713, 1.22, 6.5], ["Ru", 0.0, 3.659, 6.5], ["Ru", 3.426, 6.098, 6.5], ["Ru", 5.056, 2.438, 32.824], ["Ru", 1.63, -0.001, 32.824], ["Ru", 3.343, 12.195, 32.824], ["Ru", 5.056, 9.756, 32.824], ["Ru", 1.63, 7.316, 32.824], ["Ru", 3.343, 4.877, 32.824], ["Al", 2.487, 2.438, 32.824], ["Al", 4.2, -0.001, 32.824], ["Al", 0.774, 12.195, 32.824], ["Al", 2.487, 9.756, 32.824], ["Al", 4.2, 7.316, 32.824], ["Al", 0.774, 4.877, 32.824], ["Ru", 3.343, 1.218, 34.936], ["Ru", 5.056, 13.414, 34.936], ["Ru", 1.63, 10.975, 34.936], ["Ru", 3.343, 8.536, 34.936], ["Ru", 5.056, 6.097, 34.936], ["Ru", 1.63, 3.658, 34.936], ["Al", 0.774, 1.218, 34.936], ["Al", 2.487, 13.414, 34.936], ["Al", 4.2, 10.975, 34.936], ["Al", 0.774, 8.536, 34.936], ["Al", 2.487, 6.097, 34.936], ["Al", 4.2, 3.658, 34.936], ["Al", 0.886, 13.418, 14.718], ["Al", 4.426, 1.22, 14.861], ["Al", 2.576, 3.661, 14.838], ["Al", 0.726, 6.099, 14.863], ["Al", 4.254, 8.542, 14.715], ["Al", 2.571, 10.975, 14.844], ["Ru", 3.494, 13.371, 15.148], ["Ru", 1.88, 1.132, 15.119], ["Ru", -0.001, 3.675, 15.238], ["Ru", 3.272, 6.191, 15.121], ["Ru", 1.65, 8.577, 15.168], ["Ru", -0.001, 10.972, 15.141], ["Al", 4.306, 12.202, 12.841], ["Al", 2.606, -0.014, 12.834], ["Al", 0.886, 2.444, 12.878], ["Al", 4.259, 4.875, 12.88], ["Al", 2.536, 7.334, 12.832], ["Al", 0.834, 9.752, 12.842], ["Ru", 1.733, 12.175, 12.79], ["Ru", 0.023, 0.02, 12.802], ["Ru", 3.453, 2.44, 12.843], ["Ru", 1.691, 4.879, 12.845], ["Ru", 5.12, 7.301, 12.805], ["Ru", 3.406, 9.777, 12.787], ["Al", 2.569, 10.978, 10.675], ["Al", 0.863, 13.417, 10.694], ["Al", 4.289, 1.23, 10.697], ["Al", 2.57, 3.659, 10.717], ["Al", 0.852, 6.088, 10.699], ["Al", 4.276, 8.535, 10.693], ["Ru", 0.0, 10.977, 10.719], ["Ru", 3.434, 13.419, 10.718], ["Ru", 1.723, 1.224, 10.729], ["Ru", 0.0, 3.659, 10.737], ["Ru", 3.419, 6.094, 10.731], ["Ru", 1.704, 8.535, 10.719], ["Ti", 3.621, 0.006, 17.23], ["Ti", 1.111, 1.552, 17.282], ["Ti", 3.793, 2.838, 17.251], ["Ti", 1.314, 4.427, 17.241], ["Ti", 3.981, 5.737, 17.286], ["Ti", 1.462, 7.319, 17.253], ["Ti", 3.888, 8.792, 17.305], ["Ti", 1.238, 10.204, 17.202], ["Ti", 3.882, 11.771, 17.202], ["Ti", 1.234, 13.127, 17.309], ["Ti", 0.301, -0.002, 19.48], ["Ti", 2.903, 1.476, 19.571], ["Ti", 0.34, 2.981, 19.567], ["Ti", 2.958, 4.376, 19.531], ["Ti", 0.457, 5.889, 19.569], ["Ti", 2.993, 7.338, 19.552], ["Ti", 0.421, 8.775, 19.535], ["Ti", 2.949, 10.27, 19.485], ["Ti", 0.34, 11.697, 19.545], ["Ti", 2.892, 13.153, 19.552], ["Ti", 3.787, 14.619, 21.883], ["Ti", 1.183, 1.433, 21.866], ["Ti", 3.821, 2.946, 21.903], ["Ti", 1.3, 4.341, 21.868], ["Ti", 3.876, 5.845, 21.863], ["Ti", 1.34, 7.324, 21.955], ["Ti", 3.887, 8.803, 21.883], ["Ti", 1.299, 10.26, 21.889], ["Ti", 3.831, 11.686, 21.95], ["Ti", 1.219, 13.181, 21.901], ["Ti", 0.18, 0.001, 24.18], ["Ti", 2.798, 1.585, 24.149], ["Ti", 0.325, 2.896, 24.194], ["Ti", 2.985, 4.484, 24.183], ["Ti", 0.528, 5.771, 24.152], ["Ti", 3.159, 7.313, 24.207], ["Ti", 0.407, 8.83, 24.126], ["Ti", 2.896, 10.185, 24.231], ["Ti", 0.401, 11.752, 24.235], ["Ti", 2.892, 13.166, 24.13], ["Ru", 4.89, 6.183, 26.315], ["Ru", 1.632, 3.643, 26.197], ["Ru", 3.497, 1.125, 26.316], ["Ru", 5.12, 13.377, 26.267], ["Ru", 1.634, 10.98, 26.294], ["Ru", 3.276, 8.583, 26.288], ["Al", 2.344, 6.098, 26.573], ["Al", 4.194, 3.653, 26.597], ["Al", 0.904, 1.219, 26.573], ["Al", 2.515, 13.41, 26.72], ["Al", 4.201, 10.978, 26.591], ["Al", 0.744, 8.534, 26.718], ["Ru", 3.318, 4.877, 28.592], ["Ru", 5.079, 2.438, 28.59], ["Ru", 1.65, 0.016, 28.63], ["Ru", 3.364, 12.175, 28.648], ["Ru", 5.037, 9.777, 28.645], ["Ru", 1.607, 7.296, 28.634], ["Al", 0.744, 4.872, 28.558], ["Al", 2.511, 2.441, 28.556], ["Al", 4.234, 14.618, 28.604], ["Al", 0.796, 12.2, 28.592], ["Al", 2.464, 9.75, 28.595], ["Al", 4.164, 7.331, 28.601], ["Ru", 1.63, 3.657, 30.699], ["Ru", 3.351, 1.223, 30.704], ["Ru", 5.066, 13.417, 30.716], ["Ru", 1.63, 10.975, 30.717], ["Ru", 3.336, 8.533, 30.717], ["Ru", 5.047, 6.093, 30.706], ["Al", 4.2, 3.658, 30.719], ["Al", 0.778, 1.229, 30.737], ["Al", 2.494, 13.417, 30.743], ["Al", 4.201, 10.974, 30.76], ["Al", 0.768, 8.535, 30.742], ["Al", 2.481, 6.086, 30.738]]}, "run_times": ["r²SCAN relaxation of a bulk crystal, in our DFT code (2 atoms): 8 s on 16 vCPUs (AMD EPYC).", "r²SCAN relaxation of a bulk crystal, in our DFT code (2 atoms): 5 s on 8 vCPUs (AMD EPYC).", "r²SCAN relaxation of the bulk crystals on their common plane lattice, in our DFT code (2 atoms): 58 s on 16 vCPUs (Intel Xeon 6975P-C).", "search for the stack's forms with the learned potentials PET-MAD-XS and PET-MAD, 2 runs (160 atoms): 701 to 836 s each on 16 vCPUs (AMD EPYC).", "r²SCAN relaxation of the stack, in our DFT code, 3 runs (160 atoms): 27 to 31 s each on one H100.", "r²SCAN single point, in our DFT code (160 atoms): 149 s on one H100.", "r²SCAN relaxation of one of the parted halves, in our DFT code, 2 runs (60 to 100 atoms): 102 to 880 s each on 16 vCPUs (Intel Xeon).", "r²SCAN single point, in our DFT code, 2 runs (60 to 100 atoms): 784 to 5,186 s each on 16 vCPUs (AMD EPYC, Intel Xeon).", "r²SCAN relaxation of one of the parted halves, in our DFT code (100 atoms): 872 s on 32 vCPUs (Intel Xeon).", "r²SCAN single point, in our DFT code (100 atoms): 2,066 s on 32 vCPUs (Intel Xeon).", "PBEsol relaxation of a bulk crystal, in our DFT code (2 atoms): 9 s on 16 vCPUs (AMD EPYC).", "PBEsol single point, in our DFT code, 2 runs (100 to 160 atoms): 33 to 45 s each on one H100.", "RPBE relaxation of a bulk crystal, in our DFT code (2 atoms): 11 s on 16 vCPUs (AMD EPYC).", "RPBE single point, in our DFT code, 2 runs (100 to 160 atoms): 35 to 153 s each on one H100.", "PBEsol single point, in our DFT code (60 atoms): 243 s on 16 vCPUs (Intel Xeon).", "RPBE single point, in our DFT code (60 atoms): 356 s on 16 vCPUs (Intel Xeon).", "r²SCAN transmission in our DFT code (280 atoms): 110 s on one H100.", "PBEsol transmission in our DFT code (280 atoms): 105 s on one H100.", "LAK transmission in our DFT code (280 atoms): 161 s on one H100."]}